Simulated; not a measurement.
{"formula": "LaNi2Cu4", "space_group": "I4/mmm", "property": "orbital make-up of the electronic states", "method": {"name": "r²SCAN, with Löwdin's projections of the states", "program": "our DFT code", "known_error": "In our tests on 61 crystals, our DFT code and VASP agreed within 0.05 eV on a centre and 1 point on a share nine times in ten, but another choice of orbitals often changes a share by 10 to 60% of itself, and typically moves a centre by 0.1 eV, or by 0.3 for an early metal's d and 0.7 for a metal's p."}, "notes": ["Our DFT code projects the states on free atoms' orbitals, made orthogonal by Löwdin's method, and our own script averages over energy, so counts and shares are approximate.", "A shell's centre is the mean energy of the middle 80% of its filled states, over all its element's atoms, and its marks are the means around their 10% and 90% points. Its count includes its share of the bonds, so a formally empty shell has one too.", "Energies are from the Fermi level, and states are counted down to −12 eV, or −17 for La 5d. A shell may have gaps between its marks, so its centre is a mean and needn't be a level. Weight in a distant band can pull a mark far out, and the centre too.", "Densities of states are of both spins, and are converged to about 5%, except beside narrow peaks and in dips. Those at the Fermi level are averaged over about 0.1 eV, so beside a steep edge they take in its tail.", "The rest of the states lies in shells that aren't named, such as most elements' outer s, or in no orbital, as between the atoms. Most metals' empty p shells aren't projected on, so their neighbours' counts and shares take in part of that weight.", "The d shell of La is wide enough to take in part of the neighbours' states, so its weight in the filled states and at the Fermi level can be too high.", "The f shell of La is empty in the free atom, so its count is mixed in from other states, and its weight in the filled states and at the Fermi level depends much on the projection."], "structure": {"cell": {"a": 6.325, "c": 4.923}, "sites": [["La", "2a", 0, 0, 0], ["Ni", "4d", 0, 0.5, 0.25], ["Cu", "8h", 0.3065, 0.3065, 0]], "relaxed_in": "r²SCAN", "starting_structure": "a calculated one from the Alexandria database"}, "values": {"filled_shells": {"La 5d": {"electrons_per_atom": 2.8, "centre_eV": -3.15, "lower_mark_eV": -5.4, "upper_mark_eV": -0.5}, "La 4f": {"electrons_per_atom": 0.2, "centre_eV": -2.54, "lower_mark_eV": -4.2, "upper_mark_eV": -0.6}, "Ni 3d": {"electrons_per_atom": 8.9, "centre_eV": -1.46, "lower_mark_eV": -3.2, "upper_mark_eV": -0.5}, "Cu 3d": {"electrons_per_atom": 9.7, "centre_eV": -3.23, "lower_mark_eV": -4.2, "upper_mark_eV": -2.0}}, "states_at_the_fermi_level_per_eV_per_atom": 0.44, "mean_states_per_eV_per_atom_in_ranges_from_the_fermi_level": {"−1.5 to 0 eV": 1.33, "−0.3 to 0 eV": 0.4, "0 to 0.3 eV": 0.51, "0 to 1.5 eV": 0.49}, "shares_at_the_fermi_level_percent": {"Ni 3d": 35, "La 5d": 23, "Cu 3d": 11, "La 4f": 2, "the rest": 28}, "states_at_the_fermi_level_per_eV_per_atom_of_its_element": {"La 5d": 0.72, "La 4f": 0.069, "Ni 3d": 0.55, "Cu 3d": 0.087}}, "ground_state": {"method": "r²SCAN", "program": "our DFT code", "energy_above_hull_meV_per_atom": 102, "magnetic_order": "none"}, "notes_on_the_results": {"notes": ["Within 1.5 eV of the Fermi level the density of states, per eV and atom and averaged over about 0.1 eV, is highest (2.04) at −1.05 eV. Within 1.5 eV of the Fermi level it is lowest (0.35) at the upper end of that range."]}, "run_times": {"this_property": ["Our DFT code, r²SCAN single point with density of states (7 atoms, 9×9×9 k-mesh, 17×17×17 k-mesh for the density of states): 15 s on 16 vCPUs (AMD EPYC)."]}}